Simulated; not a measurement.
{"formula": "Ca2Ni4Sb3As", "space_group": "P-4m2", "property": "Mössbauer parameters", "of": {"nucleus": "121Sb"}, "method": {"name": "r²SCAN", "program": "dft", "known_error": "In our tests its isomer shifts missed 16 measured ones by 0.5 mm/s on average, and its quadrupole couplings missed 83 measured ones of various elements, three of them Sb's, by 10% in the median."}, "notes": ["The parameters are for atoms at rest. Velocities are for the γ ray of 37.13 keV. The coupling is eQVzz, for the ground level's tabulated quadrupole moment Q of −543 mb (Stone, IAEA, INDC(NDS)-0833, 2021). A site's number counts its element's sites in the structure's order.", "The isomer shift is against InSb, from the density at the nucleus by a straight line that is fitted to the measured shifts of 16 sites. In our tests that line put InSb itself at +0.47 mm/s, and not at zero. How well it ranks similar crystals hasn't been tested.", "Spin–orbit coupling is left out, which can move the gradients at and beside Sb. In our tests it moved some heavy elements' by next to nothing, and Bi's in Bi₂Se₃ by over half."], "caution": "Some of these results are doubtful; see the notes after them.", "values": {"sites": {"Sb1": {"isomer_shift_mm_per_s": 0.44, "quadrupole_coupling_mm_per_s": 7.75, "Vzz_1e21_V_per_m2": -17.7, "asymmetry": 0, "Vzz_axis": "along c"}, "Sb2": {"isomer_shift_mm_per_s": 2.04, "quadrupole_coupling_mm_per_s": -0.17, "Vzz_1e21_V_per_m2": 0.39, "asymmetry": 0.7, "Vzz_axis": "along c (towards a neighbouring Ni)"}}, "mean_isomer_shift_mm_per_s": 1.5}, "structure": {"cell": {"a": 4.342, "c": 10.015}, "sites": [["Ca", "2g", 0, 0.5, 0.2494], ["Ni", "1a", 0, 0, 0], ["Ni", "1b", 0.5, 0.5, 0], ["Ni", "2g", 0, 0.5, 0.6181], ["Sb", "1c", 0.5, 0.5, 0.5], ["Sb", "2g", 0, 0.5, 0.868], ["As", "1d", 0, 0, 0.5]], "relaxed_in": "r²SCAN", "starting_structure": "a calculated one from the Alexandria database"}, "ground_state": {"method": "r²SCAN", "program": "dft", "energy_above_hull_meV_per_atom": 35, "magnetic_order": "none"}, "notes_on_the_results": {"notes": ["At Sb2, a coarser mesh of k-points changes the quadrupole coupling by 0.03 mm/s.", "By Löwdin's projections, Sb1's valence shell holds 1.63 s and 3.56 p electrons, of which the p orbital along the axis of Vzz holds 1.36 electrons, and the two across it 1.10 each on average; Sb2's valence shell holds 1.58 s and 3.88 p electrons, of which the p orbital along the axis of Vzz holds 1.27 electrons, and the two across it 1.31 each on average. These counts move charge from anions to cations, so they compare only between sites with like neighbours, and to about 0.03 electron. In our tests such counts followed large changes of a gradient, but not always those of about 10%. In a few test crystals an s electron was worth about −19 mm/s of shift, and a p electron +1."]}, "run_times": {"this_property": ["r²SCAN single point with electric field gradients (10 atoms, 2,048 k-points): 34 s on 16 vCPUs (AMD EPYC).", "r²SCAN single point with electric field gradients (10 atoms, 968 k-points): 1.8 min on 4 vCPUs (Intel Xeon).", "r²SCAN single point (10 atoms, 486 k-points): 67 s on 4 vCPUs (AMD EPYC).", "Together these used 21 vCPU-minutes."]}}